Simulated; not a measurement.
{"formula": "LaSi3N5", "space_group": "P2_12_12_1", "property": "Seebeck coefficient against doping and temperature", "of": {"carriers": "holes"}, "method": {"name": "Boltzmann equation at a constant relaxation time, on r²SCAN's bands with spin–orbit coupling", "program": "The DFT code and BoltzTraP2 26.3.1", "known_error": "In our only tests with gaps over 1 eV in r²SCAN, on three oxides and TiCoSb, whose gaps reach 2.2 eV, it fell short of all 14 measured coefficients, typically by a third. Our checks add no k-points between the lines that a note describes, so a value can occasionally be off by several times what they show, above all where many bands cross near an edge, as in a supercell."}, "notes": ["Each mass is that of one parabolic band with as many holes and the same conductivity or Seebeck coefficient.", "The values without an axis are for grains of all orientations side by side.", "While one sign of carrier conducts, the coefficient depends on how the relaxation time changes with energy, and not on its length. The second set of values has scattering in proportion to the density of states, which in doped crystals missed measurements by more, nearly always falling short, and sometimes had the wrong sign.", "Doping only moves the Fermi level in the static crystal's bands, which is crude at 10²¹ per cm³. Phonon drag and polarons are left out, and whether the crystal can be so doped or so heated isn't calculated.", "The remaining notes are on the crystal's structure and ground state.", "The gap in r²SCAN is typically 20 to 30% too narrow, by our tests."], "caution": "Some of these results are doubtful; see the notes after them.", "structure": {"cell": {"a": 4.813, "b": 7.849, "c": 11.308}, "sites": [["La", "4a", 0.0033, 0.0592, 0.1686], ["Si", "4a", 0.0092, 0.1624, 0.8404], ["Si", "4a", 0.0194, 0.2935, 0.5834], ["Si", "4a", 0.0184, 0.4676, 0.0414], ["N", "4a", 0.0387, 0.3421, 0.9218], ["N", "4a", 0.158, 0.2071, 0.7068], ["N", "4a", 0.1673, 0.3896, 0.1667], ["N", "4a", 0.1793, 0.9826, 0.9081], ["N", "4a", 0.1963, 0.6517, 0.9924]], "relaxed_in": "r²SCAN", "starting_structure": "a calculated one from the Materials Project"}, "values": {"net_doping_per_cm3": [1e+18, 1e+19, 1e+20, 1e+21], "seebeck_coefficient_microvolt_per_K": {"300 K": [642, 446, 261, 122], "600 K": [751, 553, 356, 167], "900 K": [785, 587, 389, 191]}, "seebeck_coefficient_with_scattering_by_density_of_states_microvolt_per_K": {"300 K": [534, 336, 151, 53], "600 K": [666, 468, 274, 113], "900 K": [731, 533, 336, 153]}, "seebeck_coefficient_by_axis_microvolt_per_K": {"a": {"300 K": [603, 406, 227, 125], "600 K": [754, 556, 361, 186], "900 K": [809, 610, 413, 222]}, "b": {"300 K": [677, 480, 295, 141], "600 K": [768, 569, 372, 175], "900 K": [789, 591, 392, 190]}, "c": {"300 K": [615, 418, 231, 87], "600 K": [722, 524, 328, 145], "900 K": [771, 573, 375, 183]}}, "conductivity_over_relaxation_time_1e18_per_ohm_m_s": {"300 K": [0.0097, 0.096, 0.9, 6.8], "600 K": [0.0065, 0.065, 0.63, 5.6], "900 K": [0.005, 0.05, 0.49, 4.5]}, "conductivity_over_relaxation_time_by_axis_1e18_per_ohm_m_s": {"a": {"300 K": [0.0028, 0.028, 0.24, 1.5], "600 K": [0.0016, 0.016, 0.16, 1.4], "900 K": [0.0013, 0.013, 0.13, 1.2]}, "b": {"300 K": [0.013, 0.13, 1.3, 12], "600 K": [0.011, 0.11, 1.1, 10], "900 K": [0.009, 0.09, 0.9, 8.3]}, "c": {"300 K": [0.013, 0.13, 1.1, 6.7], "600 K": [0.0066, 0.066, 0.64, 5.0], "900 K": [0.0046, 0.046, 0.45, 3.9]}}, "fermi_level_below_the_valence_band_top_eV": {"300 K": [-0.12, -0.06, 0.0, 0.09], "600 K": [-0.32, -0.2, -0.08, 0.05], "900 K": [-0.55, -0.37, -0.19, 0.01]}, "conductivity_mass_in_electron_masses": {"300 K": [2.9, 2.9, 3.1, 4.2], "600 K": [4.4, 4.4, 4.4, 5.1], "900 K": [5.6, 5.6, 5.7, 6.3]}, "seebeck_mass_in_electron_masses": {"300 K": [3.2, 3.2, 3.5, 4.6], "600 K": [3.7, 3.7, 3.7, 3.6], "900 K": [3.2, 3.2, 3.2, 3.0]}, "highest_power_factor_over_relaxation_time_1e10_W_per_m_K2_s": {"300 K": 10, "600 K": 16, "900 K": 16}, "doping_at_that_power_factor_per_cm3": {"300 K": 9e+20, "600 K": 9e+20, "900 K": 1e+21}, "seebeck_coefficient_at_that_power_factor_microvolt_per_K": {"300 K": 130, "600 K": 180, "900 K": 191}, "gap_of_these_bands_eV": 3.7}, "ground_state": {"method": "r²SCAN", "program": "dft", "energy_above_hull_meV_per_atom": 0, "magnetic_order": "none"}, "notes_on_the_results": {"notes": ["The bands have a gap of 3.70 eV, against a gap of 3.70 eV without spin–orbit coupling. r²SCAN puts empty f bands too low and filled ones too high, so these results would be unreliable if the narrow f bands of La lay near a band edge, which this calculation doesn't tell.", "Within 0.3 eV of their top, the valence bands have maxima at Γ (one valley), at the zone-boundary point k = (0.5, 0, 0.5) (one valley, 0.10 eV lower), at the zone-boundary point k = (0, 0.5, 0) (one valley, in one spin–orbit branch, 0.24 eV lower) and at a point near k = (0.24, 0.5, 0) (2 valleys, in one spin–orbit branch, 0.24 eV lower). Here k is in the reciprocal axes of the conventional cell. Valleys with a barrier of under 15 meV between them count as one. Where the coupling parts the spins, a valley that is named for a point may lie beside it. Where two bands cross, the interpolation can make the crossing look like a valley.", "The sums count the calculated bands' states within 1.2 eV of the band edges, with BoltzTraP2's limit on the Fermi function's argument (fd._FD_XMAX) set to 60. For the second set, our script finds the mean squared velocity at each energy in bins of 0.005 meV, on up to eight randomly shifted k-meshes.", "BoltzTraP2 interpolated the bands from 189 k-points that symmetry leaves distinct, and misses further points near the edges by about 1 meV. The crystal's lattice planes lie up to 11.3 Å apart, so each k-point near a band edge was put on a line of 12 across the zone, at right angles to those planes. As a check, the sums were repeated with lines of half as many, and with a Fourier series that is smoother from one line to the next, each time with other random shifts. That changes the given tables of Seebeck coefficients and conductivities by 2% or less, with a coefficient's size taken as at least 86 μV/K and at most 500.", "The highest power factor is sought among the dopings of 10¹⁷ to 10²¹ per cm³ that give the coefficient the carriers' own sign, and leave the Fermi level within 0.5 eV of the gap. At 900 K it is still rising at one of those limits."]}, "run_times": {"this_property": ["r²SCAN+SOC single point with band energies, 2 runs (36 atoms, 24 k-points): 50 s (bands at 26 k-points) and 1.7 min (bands at 70 k-points) on 16 vCPUs (AMD EPYC).", "r²SCAN+SOC single point with band energies (36 atoms, 24 k-points, bands at 135 k-points): 2.8 min on 16 vCPUs (Intel Xeon).", "BoltzTraP2, band interpolation and Boltzmann transport, 3 runs (36 atoms, 88 bands): from 52 s (100 irreducible k-points) to 65 s (189 irreducible k-points) on 4 vCPUs (AMD EPYC), summing to 3.0 min.", "BoltzTraP2, band interpolation and search for valleys (36 atoms, 88 bands, 60 irreducible k-points): 3 s on 4 vCPUs (AMD EPYC).", "Together these used 97 vCPU-minutes."]}}